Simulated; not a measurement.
{"formula": "RbNaPuCl6", "space_group": "P-31c", "property": "band gap", "method": {"name": "HSE06, without phonons or spin–orbit coupling", "program": "dft", "known_error": "We have no test on such magnets, and in our tests on four magnetic dioxides of actinides HSE06 missed the measured gap by 0.3 eV on average."}, "notes": ["The least direct gap is taken within one spin.", "Spin–orbit coupling, which is left out, splits a partly filled f shell, and may change this gap markedly.", "The remaining notes are on the crystal's structure and ground state.", "A partly filled 5f shell has several states in r²SCAN, and a calculation can end in one that is up to 0.1 eV per atom above the lowest, with another gap and another ranking of the magnetic orders.", "r²SCAN puts the filled 5f levels of plutonium too high and the empty ones too low, so the real gap may be much wider than r²SCAN's, as it was by 1.5 to 2 eV in our tests of three dioxides.", "r²SCAN+rVV10 can choose the wrong magnetic order, or give one to a crystal that really has none."], "caution": "The crystal's structure or ground state is in some doubt; see the notes after the results.", "structure": {"cell": {"a": 7.073, "c": 13.474}, "sites": [["Rb", "2b", 0, 0, 0], ["Na", "2c", "1/3", "2/3", 0.25], ["Pu", "2d", "2/3", "1/3", 0.25], ["Cl", "12i", 0.0178, 0.38, 0.6395]], "relaxed_in": "r²SCAN+rVV10", "starting_structure": "a calculated one from the Alexandria database"}, "values": {"band_gap_eV": 2.96, "gap_type": "indirect", "valence_top_at": "Γ", "conduction_bottom_at": "M", "least_direct_gap_eV": 2.99, "least_direct_gap_at": "L", "band_gap_with_spin_orbit_eV": null}, "ground_state": {"method": "r²SCAN+rVV10", "program": "dft", "energy_above_hull_meV_per_atom": 24, "band_gap_eV": 1.23, "band_gap_with_spin_orbit_eV": 1.13, "magnetic_order": "ferromagnetic", "kind_of_order_is_decided_in_this_method": false}, "notes_on_the_results": {"notes": ["Both edges belong to the majority spin.", "HSE06 with spin–orbit coupling isn't set up here for magnets. The change that the coupling makes in r²SCAN+rVV10 would leave a gap of 2.86 eV, but what it does to this partly filled shell there needn't hold in HSE06.", "The remaining notes are on the crystal's structure and ground state.", "The ground state's moments on plutonium are the spins alone, without the orbital moments that spin–orbit coupling brings. The real moments on plutonium, and their order, may be quite different, or they may vanish.", "The magnetic order is undecided, since the lowest states are too close to rank with confidence.", "A distortion to a lower symmetry strains the crystal by up to 1.6% and shifts atoms by up to 0.05 Å, which is averaged out in the structure that is given.", "A run with spin–orbit coupling can settle in several states, so it was started both afresh and from the saved density of a run without the coupling. The start from the density gives the values with the coupling, since it ended 6 meV per Pu atom below the fresh start, which had a gap of 1.33 eV. These starts can't rule out a still lower state. Each run that read the density was on the DFT code, and its time includes a repeat of the run that saved it."]}, "run_times": {"this_property": ["HSE06 single point with band energies, 2 runs (18 atoms, 18 k-points, bands at 6 k-points, spin-polarised): 16 to 17 min each on 32 vCPUs (Intel Xeon).", "PBEsol+U single point, 2 runs (18 atoms, 4 k-points, spin-polarised): 41 to 66 s each on 4 vCPUs (Intel Xeon).", "PBEsol+U search for the lowest filling of the orbitals (18 atoms, 4 k-points, spin-polarised, light settings): 99 s on 4 vCPUs (Intel Xeon).", "Together these used 18 vCPU-hours."]}}